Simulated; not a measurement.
{"formula": "Ti3Ir2Zn", "space_group": "P-3m1", "property": "plasma frequency and Fermi velocity", "method": {"name": "r²SCAN", "program": "The DFT code and BoltzTraP2 26.3.1", "known_error": "In our tests on 28 metals, its plasma frequencies missed the measured ones by 13% in the median and were mostly too high, most of all in the magnets Fe and FeSn, at 1.7 and 2.6 times the measured."}, "notes": ["BoltzTraP2 interpolated the bands from 231 irreducible k-points. The sums over the Fermi surface are at 300 K, without spin–orbit coupling. The plasma frequency is Drude's, unscreened. All electrons are taken to have one mean free path λ, which isn't calculated. Correlations that make electrons heavier are left out."], "values": {"plasma_frequency_eV": 4.07, "rms_fermi_velocity_1e5_m_per_s": 3.43, "resistivity_times_mean_free_path_1e-16_ohm_m2": 10.9, "lowest_plasma_frequency_eV": 3.17, "highest_plasma_frequency_eV": 4.46, "resistivity_times_mean_free_path_along_best_axis_1e-16_ohm_m2": 9.38, "resistivity_times_mean_free_path_along_worst_axis_1e-16_ohm_m2": 15.8}, "structure": {"cell": {"a": 4.368, "c": 5.5}, "sites": [["Ti", "1a", 0, 0, 0], ["Ti", "2d", "1/3", "2/3", 0.3214], ["Ir", "2d", "1/3", "2/3", 0.7917], ["Zn", "1b", 0, 0, 0.5]], "relaxed_in": "r²SCAN", "starting_structure": "a calculated one from the Alexandria database"}, "ground_state": {"method": "r²SCAN", "program": "dft", "energy_above_hull_meV_per_atom": 48, "magnetic_order": "none"}, "notes_on_the_results": {"notes": ["The plasma frequency is 4.46 eV in the ab plane and 3.17 along c, with a root mean square of 4.07. On their own k-mesh, these sums have 0.82 states per eV and atom at the Fermi level.", "The resistivity times λ is 9.38 × 10⁻¹⁶ Ω m² in the ab plane and 15.8 along c, with a harmonic mean of 10.9."]}, "run_times": {"this_property": ["r²SCAN single point with band energies, 3 runs (6 atoms, 486 k-points): from 12 s (bands at 101 k-points) to 20 s (bands at 320 k-points) on 4 vCPUs, summing to 44 s.", "BoltzTraP2, band interpolation and Boltzmann transport, 2 runs (6 atoms, 6 bands): 4 s (101 irreducible k-points) and 4 s (231 irreducible k-points) on 4 vCPUs (AMD EPYC).", "Together these used 3.5 vCPU-minutes."]}}